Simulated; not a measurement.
{"formula": "Ba2H3Br", "space_group": "P-3m1", "property": "surface energy and band edges", "of": {"face": "(1 0 -1 1)", "termination": "half a plane of H, with H at 0.62 Å and Ba at 1.62 Å beneath it as cut"}, "method": {"name": "r²SCAN on a slab, with HSE06 for the band edges that are marked so", "program": "dft", "known_error": "In our tests on ten faces, ionisation energies were on average 0.4 eV off in HSE06 and 0.8 in r²SCAN, and up to 1.1 and 1.7 too low (MgO), and seven faces' affinities 0.3 and 0.4 eV off on average, and up to 0.9 and 1.2; the surface energy is untested."}, "notes": ["The cut leaves half of one plane on each side, and a face that ends in a whole plane can have very different values.", "The cut breaks 13.1 Ba–H (2.60 to 2.98 Å) and 5.3 Ba–Br (3.46 Å) bonds per nm², besides 7.9 H–H (2.82 Å) contacts, for the two new faces together.", "The slab is bare and stoichiometric. A learned potential (PET-OMat) chose its cut and starting positions, from which r²SCAN relaxed it, with its middle held. A reconstruction may have been missed.", "The remaining notes are on the crystal's structure and ground state.", "The gap in r²SCAN is typically 20 to 30% too narrow, by our tests."], "structure": {"cell": {"a": 4.457, "c": 7.623}, "sites": [["Ba", "2d", "1/3", "2/3", 0.1967], ["H", "1a", 0, 0, 0], ["H", "2d", "1/3", "2/3", 0.8481], ["Br", "1b", 0, 0, 0.5]], "relaxed_in": "r²SCAN", "starting_structure": "a measured one from the Crystallography Open Database", "slab": {"atoms": 84, "thickness_A": 24.1, "surface_cell": {"a": 8.83, "b": 8.91, "gamma": 104.6}}}, "values": {"surface_energy_J_per_m2": 0.35, "ionisation_energy_eV": 4.1, "electron_affinity_eV": 1.45, "ionisation_energy_hse06_eV": 4.38, "electron_affinity_hse06_eV": 1.28, "gap_at_face_eV": 2.65, "tensile_surface_stress_averaged_over_directions_N_per_m": 0.2, "outer_atoms_move_out_from_slab_middle_A": {"H": -0.58}}, "ground_state": {"method": "r²SCAN", "program": "dft", "energy_above_hull_meV_per_atom": 0, "magnetic_order": "none"}, "run_times": {"this_property": ["The learned potential PET-OMat, first guess at the structure, which DFT may not use (6 atoms): 7 s on 4 vCPUs (Intel Xeon).", "The learned potential PET-OMat, screening and relaxations of candidate slabs, 3 runs (at most 128 atoms): from 27 s (1 face) to 3.1 min (12 faces) on 16 vCPUs, summing to 4.2 min.", "r²SCAN relaxation in a fixed cell (60 atoms, 4 k-points, cell with vacuum, 6 steps): 47 s on 4 vCPUs (AMD EPYC 9R45).", "r²SCAN relaxation in a fixed cell, 5 runs (cell with vacuum): from 6 s (24 atoms, 12 k-points, 4 steps) to 66 s (84 atoms, 4 k-points, 4 steps) on 16 vCPUs, summing to 2.8 min.", "r²SCAN single point, 7 runs (cell with vacuum): from 16 s (48 atoms, 9 k-points) to 49 s (60 atoms, 9 k-points) on 16 vCPUs (Intel Xeon), summing to 3.8 min.", "r²SCAN single point, 5 runs: from 9 s (12 atoms, 60 k-points) to 34 s (24 atoms, 15 k-points, cell with vacuum) on 4 vCPUs, summing to 1.7 min.", "r²SCAN single point with band energies, 3 runs (cell with vacuum): from 27 s (36 atoms, 15 k-points, bands at 26 k-points) to 2.1 min (84 atoms, 9 k-points, bands at 20 k-points) on 16 vCPUs (Intel Xeon), summing to 4.4 min.", "r²SCAN single point with band energies (6 atoms, 75 k-points, bands at 1 k-point): 5 s on 4 vCPUs (Intel Xeon).", "HSE06 single point with band energies (6 atoms, 75 k-points, bands at 3 k-points): 9 s on 16 vCPUs (AMD EPYC).", "HSE06 single point, 3 runs (cell with vacuum): from 23 s (24 atoms, 6 k-points) to 66 s (48 atoms, 4 k-points) on 16 vCPUs, summing to 2.2 min.", "Together these used 4.8 vCPU-hours.", "These runs were for 3 cuts of its faces together."]}}